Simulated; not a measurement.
{"formula": "Cr3O8", "space_group": "Pnnm", "property": "magnetocrystalline anisotropy and orbital moments", "method": {"name": "r²SCAN with spin–orbit coupling, in the projected form, by second variation, without the spins' canting", "program": "dft", "known_error": "Our tests hardly cover such a crystal, and so don't give its error. r²SCAN has no unique form for spins that can tilt. On 60 random magnets with small cells, in the DFT code but with older PAW data and coarser k-meshes, the spin–orbit part in its multicollinear form, which we trust less, differed from the projected form's by a median of 21%, and had the other sign for 6."}, "notes": ["The anisotropy is for 0 K, and includes the dipolar energy. We haven't tested the orbital moments against measurements.", "An element's sites are numbered as they come in the structure.", "The remaining notes are on the crystal's structure and ground state.", "r²SCAN+U can choose the wrong magnetic order, or give one to a crystal that really has none."], "caution": "Some of these results are doubtful; see the notes after them.", "structure": {"cell": {"a": 7.147, "b": 7.988, "c": 5.355}, "sites": [["Cr", "2a", 0, 0, 0], ["Cr", "4g", 0.3042, 0.3195, 0], ["O", "4g", 0.0971, 0.2259, 0], ["O", "4g", 0.4636, 0.1876, 0], ["O", "8h", 0.1743, 0.943, 0.246]], "relaxed_in": "r²SCAN+U (U = 1 eV on Cr)", "starting_structure": "a calculated one from the Alexandria database"}, "values": {"anisotropy_constant_MJ_per_m3": 0.1, "anisotropy_energy_meV_per_magnetic_atom": 0.098, "easy_axis": "c", "hard_axis": "b", "direction_is_clear_of_the_known_error": null, "spin_magnetisation_T": 0.15, "orbital_moments_μB": {"spins along c": {"Cr1": -0.041}, "spins along a": {"Cr1": -0.032}}}, "ground_state": {"method": "r²SCAN+U", "program": "dft", "energy_above_hull_meV_per_atom": 54, "magnetic_order": "ferromagnetic"}, "notes_on_the_results": {"notes": ["These values may be far off, even in sign, since it is an insulator whose Cr has 2 of one spin's d orbitals, and none of the other's, over 80% full.", "Spin–orbit coupling is added to the collinear state by second variation. In r²SCAN the spin moments within atomic spheres are Cr1 1.61, Cr2 0.09 μB. This calculation leaves out the U, so its moments and gap differ from the ground state's. Without spin–orbit coupling, and on a rough k-mesh, the gap is about 0.3 eV.", "The easiest direction comes out as c. Spins along a cost 0.098 meV per magnetic atom more, and along b, the hardest, 0.188. The barrier between the first two is K = 0.103 MJ/m³, to within about 0.001 from the k-points and their smearing. In our tests on insulators semilocal functionals have missed by as much as this K, so which direction is easiest is in some doubt.", "In meV per magnetic atom, the energy along a less that along c is made of +0.097 from spin–orbit coupling in second variation and +0.001 from the dipolar fields between the atoms (without a sample's shape). Half the change in each element's spin–orbit energy is Cr +0.096, O +0.000. That splits what two elements cause together equally between them, and would add up to the first part if second order were exact.", "Orbital moments are means over a site's atoms, projected on orthogonalised (Löwdin) atomic orbitals, in second variation, and positive where parallel to the atom's spin.", "The anisotropy field 2|K|/M would be 1.70 T and the hardness 2.36, but no field, magnetic hardness or energy product is given as a value where μ₀M is under 0.2 T.", "The dipolar part is summed over the spin density of the run without spin–orbit coupling. It leaves out each atom's field on itself, taking an atom to be all the points that lie nearest to it.", "In its projected form, r²SCAN sees the spin density only along the direction that is being tested, so a tilt of the spins away from that direction has no exchange field. Symmetry lets the spins cant when they lie along some of these directions. The projected form leaves out the energy of that canting, which can exceed the whole anisotropy, and reverse its sign. Second variation in the multicollinear form, which includes canting but can also give an ion a false anisotropy, above all one of spin ½, would make the whole energy along a less that along c +0.024 meV per magnetic atom, in place of +0.098.", "The finest k-mesh has 432 points, with a smearing of 0.05 eV. The directions are compared by their free energies at that smearing. The PAW data and the cutoff, of 594 eV, are the defaults of the DFT code.", "The remaining notes are on the crystal's structure and ground state.", "In our tests on oxides of tetravalent or pentavalent Cr, so narrow a gap in r²SCAN with a U was typically a quarter of HSE06's. So it may be several times too narrow, though the only one that we could set against measurement was too wide."]}, "run_times": {"this_property": ["r²SCAN single point (22 atoms, 54 k-points, spin-polarised): 50 s on 4 vCPUs (Intel Xeon).", "NumPy and SciPy, dipolar sum over the spin density: 28 s on 4 vCPUs (Intel Xeon).", "r²SCAN single point with force-theorem magnetic anisotropy, continued from the converged state, 2 runs (22 atoms, 54 k-points, 432-point k-mesh for the non-self-consistent bands, spin-polarised): 7.1 to 10 min each on 4 vCPUs (Intel Xeon).", "Together these used 75 vCPU-minutes."]}}